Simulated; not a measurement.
{"material": "amorphous Al₄₆Ti₂₄Mg₁₅Si₁₅ oxide", "family": "silicate glasses and oxynitrides", "design": {"base": "Al", "second": "Mg", "second_percent": 15, "third": "Ti", "third_percent": 24, "fourth": "Si", "fourth_percent": 15, "nitrogen": 0}, "nominal_atomic_percent": {"Al": 17.56, "Mg": 5.73, "O": 61.83, "Si": 5.73, "Ti": 9.16}, "method": "One cell of this glass, which learned potentials quenched from the melt and DFT then relaxed. One cell's values scatter about the glass's. Springs kept the hot anions from pairing. So fast a quench leaves more disorder than a real glass has, and the composition may really crystallise or unmix. VASP then calculated the cells in r²SCAN+rVV10 at one k-point, without spin. A cell counts as relaxed if no force is over 0.15 eV/Å. A learned potential proposes how the ions follow a strain or a field, and directions in which it slides are pinned. That can leave one cell's modulus a fifth too high. The moduli are Voigt's averages, an upper bound. Neighbours are counted within 1.32 times the cation's usual distance to its three nearest anions, and their means are over the cations. The mean bond length averages each kind of bond's median. The formation energy is from the elements' crystals and molecules, whose runs had their own cutoff and k-meshes, with no correction. The electrons' responses are plain r²SCAN's. The spectrum is of independent electrons on a finer mesh, with the empty bands raised by HSE06's shift. Tauc's line is fitted where α is 30,000 to 200,000 per cm, and no gap is given where it ends well below the cells' lowest transitions. The index is at 633 nm, from ε∞ in a finite field, with that spectrum's dispersion.", "check_against_measurements": {"summary": "Against measurements on dense films and bulk glasses of oxides and oxynitrides, this method's mean error, and its root-mean-square error in a change, were: density 1% low and 5% (45 cases); Young's modulus 18% low and 21% (29 cases); index 1% high and 3% (34 cases); dielectric constant κ 3% low and 37% (76 cases); Tauc gap 13% low and 23% (31 cases, and 1 with no value). Over amorphous materials of all sorts, they were 1% high and 2% for 50 bond lengths, and 1% high and 13% for 53 coordination numbers. No formation energy or thermal conductivity was compared.", "properties": {"density": {"bar": "met", "least_change_taken_as_resolved": "12%"}, "Young's modulus": {"bar": "missed, with an error in a change of 21% (23% among films), against a bar of 11% and 64% for predicting no change", "least_change_taken_as_resolved": "26%"}, "refractive index": {"bar": "missed, with an error in a change of 4.1% among films, against a bar of 3.5% and 19% for predicting no change", "least_change_taken_as_resolved": "7%"}, "dielectric constant κ": {"bar": "missed, with an error in a change of 37% (45% among films), against a bar of 15% and 90% for predicting no change", "least_change_taken_as_resolved": "45%"}, "Tauc gap": {"bar": "missed, with an error in a change of 23%, against a bar of 9% and 39% for predicting no change", "least_change_taken_as_resolved": "26%"}, "mean bond length": {"bar": "missed, with an error in a change of 2.7% among films, against a bar of 2% and 22% for predicting no change", "least_change_taken_as_resolved": "4%"}, "mean coordination number": {"bar": "missed, with an error in a change of 13% (15% among films), against a bar of 10% and 69% for predicting no change", "least_change_taken_as_resolved": "17%"}}}, "atoms_in_the_cell": {"Al": 18, "Mg": 6, "O": 63, "Si": 6, "Ti": 9}, "density_g_per_cm3": 3.118, "youngs_modulus_gpa": 109.255, "mean_coordination": 4.462, "mean_bond_length_angstrom": 1.832, "formation_energy_ev_per_atom": -3.159, "static_dielectric_constant": 10.037, "refractive_index": 1.796, "tauc_gap_ev": 4.692, "bulk_modulus_gpa": 87.501, "shear_modulus_gpa": 42.285, "electronic_dielectric_constant": 3.132, "hse06_gap_between_levels_at_gamma_ev": 4.092, "failures": [], "structure_from_the_learned_potential": {"cubic_cell_side_angstrom": 10.619, "positions_angstrom": {"Al": [[6.381, 1.642, 2.05], [3.184, 6.542, 8.972], [4.161, 4.071, 6.86], [0.81, 2.872, 4.305], [5.151, 6.884, 7.049], [8.98, 8.107, 7.44], [7.801, 0.649, 4.416], [3.168, 4.483, 3.987], [4.136, 10.595, 1.452], [7.189, 6.638, 5.438], [4.187, 5.256, 1.001], [5.998, 0.791, 8.472], [7.773, 5.537, 8.451], [6.878, 9.682, 0.448], [1.301, 10.498, 2.905], [1.221, 4.191, 7.634], [9.595, 2.116, 1.919], [1.308, 9.571, 8.341]], "Mg": [[5.432, 7.297, 3.394], [9.044, 2.678, 7.037], [1.288, 4.444, 1.969], [7.618, 3.191, 9.84], [3.075, 1.297, 7.485], [2.557, 7.748, 1.383]], "O": [[3.505, 6.546, 0.082], [3.257, 0.354, 2.968], [10.435, 7.901, 10.421], [9.19, 10.157, 4.612], [2.653, 3.236, 7.173], [1.262, 3.419, 0.39], [9.291, 2.891, 0.297], [7.998, 1.557, 2.747], [3.85, 9.184, 5.405], [0.887, 1.072, 4.158], [4.532, 7.837, 8.383], [0.469, 5.442, 6.597], [1.447, 9.435, 1.443], [0.083, 2.555, 5.888], [3.574, 7.897, 3.14], [1.467, 0.067, 6.855], [7.268, 4.896, 5.037], [2.676, 2.759, 3.899], [4.056, 5.618, 7.628], [2.243, 7.022, 5.296], [8.5, 10.335, 0.212], [0.126, 10.35, 9.538], [1.444, 9.223, 4.145], [10.242, 5.384, 10.301], [9.609, 8.453, 2.158], [10.331, 6.87, 4.384], [5.586, 5.84, 1.961], [2.894, 10.444, 8.815], [3.195, 4.816, 2.334], [8.13, 3.928, 8.109], [4.307, 4.035, 10.411], [8.446, 7.834, 5.847], [5.923, 10.572, 1.728], [4.052, 1.122, 5.395], [9.509, 0.712, 7.201], [5.775, 10.137, 9.718], [5.282, 2.22, 3.377], [1.706, 5.526, 8.769], [5.295, 10.498, 7.175], [1.435, 4.748, 4.378], [10.513, 3.262, 2.872], [7.461, 7.469, 3.681], [6.936, 7.981, 0.686], [5.698, 3.236, 6.883], [3.862, 9.134, 0.582], [6.256, 10.381, 4.651], [5.463, 7.12, 5.351], [0.069, 3.298, 8.613], [3.841, 1.516, 0.744], [1.062, 6.406, 1.873], [7.08, 5.293, 10.075], [7.577, 1.415, 8.818], [10.529, 0.614, 1.85], [8.646, 5.777, 1.813], [6.807, 6.414, 7.301], [6.234, 2.468, 0.503], [2.066, 8.018, 9.004], [7.68, 2.101, 5.405], [8.074, 9.301, 8.32], [9.149, 6.624, 8.358], [4.444, 4.402, 5.109], [4.721, 1.928, 8.907], [0.085, 8.404, 7.633]], "Si": [[0.875, 6.103, 5.191], [4.969, 10.338, 5.616], [3.809, 1.623, 3.858], [10.578, 3.735, 10.191], [2.761, 8.36, 4.473], [4.677, 2.505, 10.433]], "Ti": [[4.102, 9.28, 9.41], [7.099, 6.239, 1.008], [10.093, 6.738, 1.248], [9.084, 8.223, 4.011], [0.105, 0.561, 5.802], [6.35, 3.419, 5.236], [10.373, 9.7, 0.713], [8.919, 0.103, 8.891], [0.331, 6.836, 8.938]]}}, "structure_relaxed_by_dft": {"cubic_cell_side_angstrom": 10.603, "positions_angstrom": {"Al": [[6.376, 1.638, 2.039], [3.173, 6.519, 8.945], [4.166, 4.051, 6.85], [0.813, 2.88, 4.314], [5.136, 6.872, 7.02], [8.968, 8.11, 7.433], [7.795, 0.649, 4.399], [3.176, 4.485, 3.98], [4.124, 10.572, 1.462], [7.182, 6.64, 5.412], [4.18, 5.251, 0.991], [5.987, 0.777, 8.46], [7.759, 5.531, 8.423], [6.874, 9.672, 0.445], [1.296, 10.49, 2.91], [1.193, 4.155, 7.595], [9.576, 2.121, 1.926], [1.306, 9.551, 8.34]], "Mg": [[5.424, 7.299, 3.37], [9.018, 2.669, 6.997], [1.28, 4.444, 1.983], [7.612, 3.189, 9.815], [3.055, 1.295, 7.505], [2.549, 7.736, 1.381]], "O": [[3.497, 6.538, 0.071], [3.242, 0.352, 2.97], [10.4, 7.898, 10.407], [9.182, 10.147, 4.596], [2.65, 3.226, 7.154], [1.268, 3.397, 0.418], [9.276, 2.888, 0.304], [7.99, 1.549, 2.74], [3.83, 9.178, 5.41], [0.887, 1.085, 4.165], [4.507, 7.828, 8.348], [0.424, 5.416, 6.581], [1.444, 9.422, 1.45], [0.108, 2.562, 5.909], [3.55, 7.878, 3.147], [1.477, 0.066, 6.86], [7.282, 4.897, 5.016], [2.672, 2.766, 3.887], [4.058, 5.599, 7.615], [2.218, 7.023, 5.324], [8.493, 10.338, 0.218], [0.128, 10.342, 9.522], [1.421, 9.216, 4.157], [10.241, 5.371, 10.281], [9.592, 8.455, 2.155], [10.31, 6.853, 4.359], [5.578, 5.841, 1.951], [2.894, 10.413, 8.825], [3.192, 4.826, 2.33], [8.137, 3.925, 8.084], [4.296, 4.028, 10.391], [8.439, 7.83, 5.838], [5.917, 10.55, 1.723], [4.049, 1.125, 5.391], [9.498, 0.707, 7.181], [5.76, 10.113, 9.708], [5.27, 2.217, 3.352], [1.695, 5.507, 8.723], [5.319, 10.467, 7.156], [1.444, 4.749, 4.376], [10.481, 3.267, 2.89], [7.454, 7.468, 3.663], [6.956, 7.969, 0.658], [5.71, 3.223, 6.873], [3.869, 9.1, 0.607], [6.249, 10.37, 4.627], [5.451, 7.112, 5.321], [0.079, 3.265, 8.615], [3.834, 1.502, 0.743], [1.054, 6.403, 1.877], [7.064, 5.278, 10.045], [7.559, 1.417, 8.805], [10.519, 0.621, 1.856], [8.63, 5.76, 1.805], [6.792, 6.403, 7.272], [6.227, 2.459, 0.49], [2.045, 7.992, 9.007], [7.689, 2.099, 5.391], [8.061, 9.304, 8.314], [9.121, 6.636, 8.363], [4.452, 4.384, 5.104], [4.705, 1.915, 8.884], [0.088, 8.39, 7.619]], "Si": [[0.857, 6.092, 5.188], [4.965, 10.323, 5.604], [3.804, 1.625, 3.854], [10.575, 3.717, 10.187], [2.742, 8.35, 4.484], [4.667, 2.496, 10.413]], "Ti": [[4.095, 9.244, 9.417], [7.087, 6.225, 0.988], [10.067, 6.74, 1.255], [9.078, 8.222, 4.007], [0.121, 0.552, 5.798], [6.36, 3.423, 5.228], [10.355, 9.694, 0.718], [8.912, 0.121, 8.879], [0.328, 6.812, 8.932]]}}, "run_times": ["melt and quench on the learned potential PET-MAD-S 1.6 (with VASP's single points, to correct its pressure), 6 runs (97 to 102 atoms): 2,627 to 8,475 s each on 4 vCPUs (AMD EPYC, Intel Xeon).", "r²SCAN+rVV10 relaxation in VASP, 6 runs (97 to 102 atoms): 273 to 610 s each on 16 vCPUs (AMD EPYC, Intel Xeon).", "r²SCAN response to a field in VASP, 4 runs (100 to 102 atoms): 796 to 1,456 s each on 16 vCPUs (AMD EPYC, Intel Xeon).", "r²SCAN+rVV10 force constants in VASP, 4 runs (100 to 102 atoms): 425 to 799 s each on 16 vCPUs (AMD EPYC, Intel Xeon).", "r²SCAN+rVV10 elastic constants in VASP, 6 runs (97 to 102 atoms): 762 to 1,099 s each on 16 vCPUs (AMD EPYC, Intel Xeon).", "HSE06 levels in VASP, 4 runs (100 to 102 atoms): 114 to 202 s each on 16 vCPUs (AMD EPYC, Intel Xeon).", "r²SCAN optical spectrum in VASP, 4 runs (100 to 102 atoms): 466 to 557 s each on 16 vCPUs (AMD EPYC, Intel Xeon)."]}